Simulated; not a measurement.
{"formula": "RhSnSb", "space_group": "P2_1/c", "property": "Bader charges", "method": {"name": "r²SCAN, with Bader's analysis of the density", "program": "our DFT code", "known_error": "In our tests on over 100 crystals, our DFT code's and VASP's mean charges of an element differed by 0.01 e in the median, and by about 0.3 e at most, in perchlorates, where our DFT code's match a calculation with all the electrons."}, "notes": ["A Bader charge is not an oxidation state: in a salt it's usually smaller, and in an alloy it also counts how the atoms share the space.", "Our own script averages the atoms' charges, and gives any maximum of the density on a bond between two like atoms of a non-metal or metalloid to those atoms.", "Electrons between the atoms, as in an electride, count as an atom's unless the density has a maximum there.", "The values leave out spin–orbit coupling."], "values": {"mean_charges_e": {"Rh": -0.66, "Sn": 0.52, "Sb": 0.14}, "mean_basin_volumes_Å3": {"Rh": 19.4, "Sn": 21.4, "Sb": 24.3}}, "structure": {"cell": {"a": 6.383, "b": 6.645, "c": 6.922, "beta": 117.43}, "sites": [["Rh", "4e", 0.2425, 0.0074, 0.4974], ["Sn", "4e", 0.3449, 0.6486, 0.6908], ["Sb", "4e", 0.1597, 0.1275, 0.8195]], "relaxed_in": "r²SCAN", "starting_structure": "a calculated one from the Alexandria database"}, "ground_state": {"method": "r²SCAN", "program": "our DFT code", "energy_above_hull_meV_per_atom": 69, "magnetic_order": "none"}, "run_times": {"this_property": ["Our DFT code, r²SCAN single point with Bader charges (12 atoms, 336 k-points): 31 s on 16 vCPUs (Intel Xeon)."]}}